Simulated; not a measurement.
{"formula": "Rh5Ir", "space_group": "Cmmm", "property": "orbital make-up of the electronic states", "method": {"name": "r²SCAN, with Löwdin's projections of the states", "program": "our DFT code", "known_error": "In our tests on 61 crystals, our DFT code and VASP agreed within 0.05 eV on a centre and 1 point on a share nine times in ten, but another choice of orbitals often changes a share by 10 to 60% of itself, and typically moves a centre by 0.1 eV, or by 0.3 for an early metal's d and 0.7 for a metal's p."}, "notes": ["Our DFT code projects the states on free atoms' orbitals, made orthogonal by Löwdin's method, and our own script averages over energy, so counts and shares are approximate.", "A shell's centre is the mean energy of the middle 80% of its filled states, over all its element's atoms, and its marks are the means around their 10% and 90% points. Its count includes its share of the bonds, so a formally empty shell has one too.", "Energies are from the Fermi level, and states are counted down to −12 eV. A shell may have gaps between its marks, so its centre is a mean and needn't be a level. Weight in a distant band can pull a mark far out, and the centre too.", "Densities of states are of both spins, and are converged to about 5%, except beside narrow peaks and in dips. Those at the Fermi level are averaged over about 0.1 eV, so beside a steep edge they take in its tail.", "The rest of the states lies in shells that aren't named, such as most elements' outer s, or in no orbital, as between the atoms. Most metals' empty p shells aren't projected on, so their neighbours' counts and shares take in part of that weight.", "These states are calculated without spin–orbit coupling, which would split Ir 5d."], "values": {"filled_shells": {"Rh 4d": {"electrons_per_atom": 8.1, "centre_eV": -3.21, "lower_mark_eV": -5.8, "upper_mark_eV": -0.8}, "Ir 5d": {"electrons_per_atom": 7.8, "centre_eV": -3.68, "lower_mark_eV": -6.0, "upper_mark_eV": -0.8}}, "states_at_the_fermi_level_per_eV_per_atom": 1.12, "mean_states_per_eV_per_atom_in_ranges_from_the_fermi_level": {"−1.5 to 0 eV": 1.19, "−0.3 to 0 eV": 1.08, "0 to 0.3 eV": 1.31, "0 to 1.5 eV": 1.08}, "shares_at_the_fermi_level_percent": {"Rh 4d": 80, "Ir 5d": 16, "the rest": 5}, "states_at_the_fermi_level_per_eV_per_atom_of_its_element": {"Rh 4d": 1.07, "Ir 5d": 1.06}}, "structure": {"cell": {"a": 3.807, "b": 11.42, "c": 3.808}, "sites": [["Rh", "2a", 0, 0, 0], ["Rh", "4i", 0, 0.3334, 0], ["Rh", "4j", 0, 0.1648, 0.5], ["Ir", "2c", 0.5, 0, 0.5]], "relaxed_in": "r²SCAN", "starting_structure": "a calculated one from the Alexandria database"}, "ground_state": {"method": "r²SCAN", "program": "our DFT code", "energy_above_hull_meV_per_atom": 4, "magnetic_order": "none"}, "notes_on_the_results": {"notes": ["Within 1.5 eV of the Fermi level the density of states, per eV and atom and averaged over about 0.1 eV, is highest (1.82) at +0.50 eV. Within 1.5 eV of the Fermi level it is lowest (0.20) at the upper end of that range."]}, "run_times": {"this_property": ["Our DFT code, r²SCAN single point with density of states (6 atoms, 900 k-points, 5,508-point k-mesh for the density of states): 19 s on 16 vCPUs (AMD EPYC)."]}}